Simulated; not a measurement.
{"formula": "Sr2InTaO6", "space_group": "P2_1/c", "property": "point defect", "of": {"defect": "O vacancy", "site": ["O", "4e", 0.3327, 0.2264, 0.0375]}, "method": {"name": "r²SCAN supercell at one k-point, searched from several starting structures in PBEsol, corrected for its size, and set against HSE06's band edges", "program": "VASP 6.6.1, with our DFT code for the band edges and the permittivity, and pydefect 0.10.1 for the correction", "known_error": "Seven anion vacancies' levels were 0.6 eV from measured ones on average; formation energies were 0.5 eV off for Schottky and Frenkel pairs, nearly all in halides, and a like calculation of neutral oxygen vacancies was 0.8 eV off."}, "notes": ["Charges from +2 to 0 were calculated, in a supercell of 80 atoms whose images lie 11.5 Å apart. There, at one mean-value k-point, away from Γ, VASP relaxed nine defect structures with PBEsol, and then, with r²SCAN, the best at each charge that the defect held. A relaxation stops, often at its first step in the second functional, once it is predicted to gain under 4 meV more in the first or 8 meV in the second, and that gain is counted. One that runs out of steps may have up to 50 meV left. The size correction (after Kumagai and Oba) uses a static permittivity of 20 to 23 by axis. Of three sites it is on the one that is lowest at a charge of +2, by 0.02 and 0.05 eV in PBEsol. Its other charges were started only there, and on another site its levels may differ.", "The remaining notes are on the crystal's structure and ground state.", "In a wide-gap oxide of Ti, V, Nb, Ta, Mo or W, the gap in r²SCAN is typically 0 to 15% below the measured edge of absorption, by our tests."], "caution": "Some of these results are doubtful; see the notes after them.", "values": {"host_band_gap_eV": 5.84, "stable_charges": [2, 1, 0], "further_charges_may_be_stable": true, "transition_levels": [{"charges": "+2/+1", "above_valence_band_eV": 3.15, "below_conduction_band_eV": 2.7}, {"charges": "+1/0", "above_valence_band_eV": 3.23, "below_conduction_band_eV": 2.62}], "formation_energy_with_fermi_level_at_valence_band_top_eV": {"+2": -4.49, "+1": -1.35, "0": 1.88}, "formation_energy_with_fermi_level_in_mid_gap_eV": 1.35, "growth_for_these_energies": {"favours_the_defect": "most", "chemical_potentials_from_elements_at_0_K_eV": {"O": -3.46}, "in_equilibrium_with": ["elemental In", "solid Sr₄Ta₂O₉ from Alexandria"]}, "opposite_growth": {"chemical_potentials_from_elements_at_0_K_eV": {"O": -1.1}, "in_equilibrium_with": ["O₂ gas at 1000 K and 1 bar"], "adds_to_formation_energy_eV": 2.36}, "unpaired_electrons": {"+2": 0, "+1": 1, "0": 0}, "capture_of_a_carrier": {"charge_before": 1, "captures": "hole", "zero_phonon_line_eV": 3.15, "relaxation_energy_eV": 1.13, "mean_phonon_energy_meV": 50, "huang_rhys_factor": 22.4, "classical_barrier_to_nonradiative_capture_eV": 0.9, "emission_peak_if_radiative_eV": 2.02, "emission_width_at_300_K_eV": 0.65}}, "structure": {"cell": {"a": 5.735, "b": 5.766, "c": 9.933, "beta": 125.19}, "sites": [["Sr", "4e", 0.2555, 0.0292, 0.7496], ["In", "2a", 0, 0, 0], ["Ta", "2d", 0.5, 0, 0.5], ["O", "4e", 0.1913, 0.0158, 0.2606], ["O", "4e", 0.2623, 0.7064, 0.0352], ["O", "4e", 0.3327, 0.2264, 0.0375]], "relaxed_in": "r²SCAN", "starting_structure": "a measured one from the Crystallography Open Database"}, "ground_state": {"method": "r²SCAN", "program": "our DFT code", "energy_above_hull_meV_per_atom": 0, "magnetic_order": "none"}, "notes_on_the_results": {"notes": ["Aligned by the mean electrostatic potential, HSE06's valence-band top lies 0.76 eV below r²SCAN's, and its conduction-band bottom 0.31 eV above r²SCAN's, whose gap is 4.78 eV with the supercell's settings. These values leave out spin–orbit coupling, which narrows the ground state's gap by 0.03 eV. Unless it is said below, a deep level stays put while those edges move, so its depth changes by that edge's shift.", "At a charge of +2, its nearest Ta (at first 1.99 Å away) moves about 0.2 Å outwards, and its nearest In (at first 2.16 Å away) moves about 0.15 Å outwards. At a charge of +1, with one unpaired electron and 31% of the atoms' spin on one In, its nearest Ta (at first 1.99 Å away) moves about 0.15 Å outwards, and its nearest In (at first 2.16 Å away) moves about 0.1 Å inwards. At a charge of 0, its nearest Ta (at first 1.99 Å away) moves about 0.05 Å outwards, and its nearest In (at first 2.16 Å away) moves about 0.5 Å inwards.", "At a charge of +1 the defect can capture a hole from the valence-band top, which frees 3.15 eV. The atoms then move, by 3.4 amu^½ Å in mass-weighted distance, and give 1.13 eV to phonons, so the emission peaks at 2.02 eV. Of that relaxation, 0.34 eV is the correction for the cell's size, mostly for the ions' polarisation beyond it. The motion and its forces are only those within the cell. By the forces that set off that motion, the phonons' mean energy is 50 meV, and so the Huang–Rhys factor is 22. That makes the band 0.56 eV wide at half its height in the cold, and 0.65 eV at 300 K. The two states' parabolas cross 0.90 eV up, which is the classical barrier to capture without light. Any error in HSE06's gap passes into these energies. Stiff modes rule the phonons' mean energy, so the Huang–Rhys factor is a lower bound. The hole is taken from its band's edge, though by this method it first traps itself in this crystal, by 0.59 eV, which would lower the zero-phonon line by as much. In our tests in GaN, this method's emission peaks were 0.15 to 0.9 eV too low.", "No run was made at a negative charge, since the search stops where PBEsol shows no level of the defect's own for more electrons, so such a state isn't ruled out.", "O₂ is taken as no richer than at 1000 K and 1 bar, and all else is at 0 K. With the Fermi level less than 2.25 eV above the valence-band top its energy is below zero, so it would form until it had pushed the Fermi level back.", "The charge +1 is stable by only 0.04 eV, which is within this method's error, so it may not be stable at all. In such a compound of Ta, HSE06's gap may be too wide as well as too narrow, and the levels' depths err with it. The edges' error also passes into the formation energies of charged states, and of those with a shallow or localised carrier."]}, "run_times": {"this_property": ["Our DFT code, r²SCAN single point (20 atoms, 36 k-points): 16 s on 4 vCPUs (Intel Xeon).", "Our DFT code, HSE06 single point with band energies (20 atoms, 24 k-points, bands at 6 k-points): 62 s on 16 vCPUs (AMD EPYC).", "Our DFT code, r²SCAN single point with band energies (20 atoms, 64 k-points, bands at 4 k-points): 21 s on 4 vCPUs (Intel Xeon).", "Our DFT code, r²SCAN DFPT Γ-point phonons, permittivity and Born charges with their ground state (20 atoms, 36 k-points, further k-points of its own for the field's response): 56 s on 16 vCPUs (AMD EPYC).", "pydefect, finite-size charge corrections, 10 runs: 2 to 4 s each on 4 vCPUs, summing to 24 s.", "Its runs, timed or not, include those on the perfect crystal, and any on an element, but not those behind its hull of competing phases."]}}